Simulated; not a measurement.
{"formula": "AgAlGe2O6", "space_group": "C2/c", "property": "point defect", "of": {"defect": "N on O's site", "site": ["O", "8f", 0.1537, 0.4577, 0.4688]}, "method": {"name": "HSE06 supercell at one k-point, with the atoms held where r²SCAN left them after a search in PBEsol, and corrected for its size", "program": "VASP 6.6.1, with our DFT code for the band gap and the permittivities, and pydefect 0.10.1 for the correction", "known_error": "Only two deep acceptors' levels were checked, which were 0.06 and 0.13 eV deeper than measured; it binds localised holes less deeply than our study in r²SCAN, by up to 2 eV in the widest gaps."}, "notes": ["Only the nearest neighbours are listed, so longer bonds may be left out.", "The remaining notes are on the crystal's structure and ground state.", "r²SCAN puts Cu's and Ag's filled d levels too high, so such a compound's gap is typically 0.8 to 1.5 eV too narrow, and can close."], "caution": "Some of these results are doubtful; see the notes after them.", "values": {"host_band_gap_eV": 3.24, "stable_charges": [0, -1], "further_charges_may_be_stable": true, "transition_levels": [{"charges": "0/-1", "above_valence_band_eV": 1.39, "below_conduction_band_eV": 1.85}]}, "structure": {"cell": {"a": 9.997, "b": 10.932, "c": 5.432, "beta": 112.04}, "sites": [["Ag", "4e", 0, 0.0978, 0.25], ["Al", "4e", 0, 0.7855, 0.25], ["Ge", "8f", 0.1907, 0.417, 0.1875], ["O", "8f", 0.0928, 0.2894, 0.045], ["O", "8f", 0.1233, 0.1125, 0.6932], ["O", "8f", 0.1537, 0.4577, 0.4688]], "relaxed_in": "r²SCAN", "starting_structure": "a calculated one from the Alexandria database"}, "ground_state": {"method": "r²SCAN", "program": "our DFT code", "energy_above_hull_meV_per_atom": 75, "magnetic_order": "none"}, "notes_on_the_results": {"notes": ["Charges from +1 to −1 were calculated, in a supercell of 80 atoms whose images lie 10.2 Å apart. There, at one mean-value k-point, away from Γ, VASP relaxed 13 defect structures with PBEsol, and then, with r²SCAN, the best at each charge that the defect held. A relaxation stops, often at its first step in the second functional, once it is predicted to gain under 4 meV more in the first or 8 meV in the second, and that gain is counted. One that runs out of steps may have up to 50 meV left. The size correction (after Kumagai and Oba) uses a static permittivity of 6.1 to 8.9 by axis. Of three sites it is on the one that is lowest at a charge of −1, by 0.01 and 0.50 eV in PBEsol. Its other charges were started only there, and on another site its levels may differ.", "VASP then ran HSE06 on two of the defect's structures and on the perfect cell, with the atoms held. Those are the states that were stable in r²SCAN or might become so, and the hybrid hasn't tested any other charge. The valence-band top is the perfect cell's highest level, moved by r²SCAN's step from its k-point to the true top, and the gap of 3.2 eV is HSE06's by our DFT code.", "As the Fermi level rises through the gap, the defect's charge goes from 0 to −1. (0/−1) lies 1.39 eV above the valence-band top and 1.85 eV below the conduction-band bottom. No positive state was found to be stable in the gap (but no starting structure put a second hole into the first one's distortion).", "Counting from the valence-band top, the study from r²SCAN's energies, in the same gap, has (0/−1) at 1.58 eV. That study's energy at a charge of 0 isn't plain r²SCAN's, whose self-interaction tends to spread a carrier. The trapped hole's energy is taken from its orbital, as calculated in the same structure without that carrier.", "At a charge of −1, it has 2 Ge at 1.82 Å, where O had 2 Ge at 1.76 Å, and lies 0.5 Å off the site. At a charge of 0, with one unpaired electron and 79% of the atoms' spin on one N and one Ag, it has 2 Ge at 1.84 Å and 1 Ag at 2.20 Å, where O had 2 Ge at 1.76 Å, and lies 0.5 Å off the site, and one Ag atom has moved 0.7 Å towards the defect's site.", "At a charge of 0, HSE06 leaves a force of 0.7 eV/Å, net of any in the perfect cell, on an atom, so that state might gain up to some tenths of an eV by relaxing. With self-interaction taken out, the study in r²SCAN traps a hole 1.58 eV from the valence-band top, at a charge of 0. Methods can differ by half an eV or more on such a carrier, even on one structure.", "At a charge of −1 at least one starting structure didn't settle, or rearranged the whole cell, and is left out.", "HSE06 often makes so wide a gap too narrow, by a few tenths of an eV or, in the widest, by over 2 eV, so levels may lie further from one edge or both than is given, and one just inside the true gap may be missed."]}, "run_times": {"this_property": ["Our DFT code, r²SCAN single point (20 atoms, 36 k-points): 11 s on 4 vCPUs (AMD EPYC).", "Our DFT code, HSE06 single point with band energies (20 atoms, 36 k-points, bands at 1 k-point): 84 s on 16 vCPUs (AMD EPYC).", "Our DFT code, r²SCAN single point with band energies (20 atoms, 75 k-points, bands at 4 k-points): 15 s on 4 vCPUs (AMD EPYC).", "Our DFT code, r²SCAN DFPT Γ-point phonons, permittivity and Born charges with their ground state (20 atoms, 60 k-points, further k-points of its own for the field's response): 91 s on 16 vCPUs (AMD EPYC).", "pydefect, finite-size charge corrections, 26 runs: 2 to 3 s each on 4 vCPUs (AMD EPYC), summing to 66 s.", "Its runs, timed or not, include those on the perfect crystal, and the semilocal search for the defect's structures."]}}